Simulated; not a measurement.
{"formula": "CoPtZnAl", "space_group": "F-43m", "property": "a calculation that gave no result", "of": {"calculation": "magnetocrystalline anisotropy", "settings": {"functional": "r2SCAN", "self-consistent": false}}, "method": {"name": "magnetocrystalline anisotropy, for the crystal as relaxed in r²SCAN", "program": "dft"}, "notes": ["The remaining notes are on the crystal's structure and ground state.", "r²SCAN puts the magnetic metals Cr, Fe and Co too low in energy beside many of their compounds, so one that has been made can seem unstable, most of all where that element is among its competing phases.", "r²SCAN can give a metal moments that are too large, or that the real one lacks, and can choose the wrong order."], "caution": "The crystal's structure or ground state is in some doubt; see the notes after the results.", "structure": {"cell": {"a": 5.948}, "sites": [["Co", "4a", 0, 0, 0], ["Pt", "4b", 0.5, 0.5, 0.5], ["Zn", "4c", 0.25, 0.25, 0.25], ["Al", "4d", 0.75, 0.75, 0.75]], "relaxed_in": "r²SCAN", "starting_structure": "a calculated one from the Open Quantum Materials Database"}, "ground_state": {"method": "r²SCAN", "program": "dft", "energy_above_hull_meV_per_atom": 14, "magnetic_order": "antiferromagnetic"}, "notes_on_the_results": {"notes": ["The anisotropy is not settled, since the spins' response to spin–orbit coupling comes out unstable. An unstable response may be the method's fault, or the calculated collinear order may be no minimum.", "The remaining notes are on the crystal's structure and ground state.", "In its magnetic order, a distortion strains the crystal by up to 1.9%, which is averaged out in the structure that is given."]}, "run_times": {"this_calculation": ["r²SCAN single point with force-theorem magnetic anisotropy, stopped by an error, 3 runs (16 atoms, 6×6×6 k-mesh, spin-polarised): 75 s to 1.8 min each on 16 vCPUs (AMD EPYC), summing to 4.5 min."]}}